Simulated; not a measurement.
{"formula": "Y2Au4Zn3Al", "space_group": "P-4m2", "property": "relaxed structure and formation energy", "method": {"name": "r²SCAN", "program": "our DFT code", "known_error": "On alloys and other crystals with few anions or none in our tests, it missed measured formation enthalpies by 0.05 eV per atom and volumes by 1.5% on average. Its competing phases and elements may have used any of our builds. Put on one zero, their energies agreed within 0.13 meV per atom in nine of ten, but about one magnetic run in fifty ended in another state."}, "notes": ["The values with spin–orbit coupling rest on a further run, with no atom moved. All the others leave it out. In our tests on six compounds, our DFT code and VASP differed by 0.01 eV per atom on average in the coupling's effect on the formation energy.", "The hull is built from a list of measured and predicted phases of these elements, in the same method. Most of those were relaxed by a learned potential and then loosely by DFT, which in a few left the potential's cell as it was.", "In our tests the cohesive energies of 22 transition metals missed by 0.4 eV per atom on average, and a compound carries its elements' errors in proportion.", "The states at the Fermi level are averaged over about 0.1 eV.", "A label such as Au1 counts that element's sites, in the structure's order.", "The formation energy is relative to hcp Y (ferromagnetic in r²SCAN, unlike the real metal; the moments lower that metal by about 40 meV per Y atom), fcc Au, hcp Zn and fcc Al.", "Our list of phases has no other structure of this formula, so none was compared."], "caution": "Some of these results are doubtful; see the notes after them.", "values": {"formation_energy_eV_per_atom": -0.602, "energy_above_hull_meV_per_atom": 56, "cohesive_energy_eV_per_atom": 3.6, "band_gap_eV": 0.0, "states_at_fermi_level_per_eV_per_atom": 0.47, "unenhanced_sommerfeld_coefficient_mJ_per_K2_per_mol_of_atoms": 1.1, "density_g_per_cm3": 10.2, "volume_Å3_per_atom": 19.35, "magnetic_order": "none", "formation_energy_with_spin_orbit_eV_per_atom": -0.627, "band_gap_with_spin_orbit_eV": 0.0, "states_at_fermi_level_with_spin_orbit_per_eV_per_atom": 0.48, "dimensions_of_bonding": 3, "is_polar": false, "nearest_neighbours_Å": {"Au–Zn": 2.48, "Au–Al": 2.58, "Y–Au": 3.2}, "neighbours": {"Y": "8 Au (4 at 3.20 and 4 at 3.48 Å), 6 Zn (4 at 3.24 and 2 at 3.42 Å) and 2 Al at 3.42 Å", "Au1 and Au2": "4 Zn at 2.58 Å, 4 Au at 2.97 Å and 4 Y at 3.48 Å [distorted cuboctahedron]", "Au3": "3 Zn (1 at 2.48 and 2 at 2.58 Å), 2 Al at 2.58 Å and 4 Y at 3.20 Å", "Zn1": "4 Au at 2.58 Å, 4 Al at 2.97 Å and 4 Y at 3.42 Å [distorted cuboctahedron]", "Zn2": "5 Au (1 at 2.48 and 4 at 2.58 Å) and 4 Y at 3.24 Å", "Al": "4 Au at 2.58 Å, 4 Zn at 2.97 Å and 4 Y at 3.42 Å [distorted cuboctahedron]"}, "lowest_mixture_of_other_formulas": [{"formula": "YAu2Zn3", "space_group": "P6/mmm", "share_of_atoms": 0.6, "formation_energy_eV_per_atom": -0.538, "structure_is_from": "OQMD"}, {"formula": "YAu2Al2", "space_group": "P4/nmm", "share_of_atoms": 0.25, "formation_energy_eV_per_atom": -0.786, "structure_is_by_analogy": true}, {"formula": "YAu2", "space_group": "I4/mmm", "share_of_atoms": 0.15, "formation_energy_eV_per_atom": -0.919, "structure_is_from": "the Materials Project"}], "energy_above_that_mixture_meV_per_atom": 56}, "structure": {"cell": {"a": 4.205, "c": 10.942}, "sites": [["Y", "2g", 0, 0.5, 0.2537], ["Au", "1a", 0, 0, 0], ["Au", "1b", 0.5, 0.5, 0], ["Au", "2g", 0, 0.5, 0.637], ["Zn", "1c", 0.5, 0.5, 0.5], ["Zn", "2g", 0, 0.5, 0.8636], ["Al", "1d", 0, 0, 0.5]], "relaxed_in": "r²SCAN", "before_relaxation": {"source": "a calculated one from the Alexandria database", "space_group": "P-4m2", "cell": {"a": 4.14, "c": 11.565}, "sites": [["Y", "2g", 0, 0.5, 0.2475], ["Au", "1a", 0, 0, 0], ["Au", "1b", 0.5, 0.5, 0], ["Au", "2g", 0, 0.5, 0.642], ["Zn", "1c", 0.5, 0.5, 0.5], ["Zn", "2g", 0, 0.5, 0.8603], ["Al", "1d", 0, 0, 0.5]]}}, "notes_on_the_results": {"notes": ["DFT reaches this structure both by itself and after a learned potential has taken the relaxation's first steps. No distortion of lower symmetry was looked for, except any that an order of spins or orbitals brings, so the crystal may be unstable against one.", "In a separate calculation of its elastic constants at 0 K, a strain lowered the structure's energy, so it came out mechanically unstable. These values are for it undistorted.", "No lower state came from starting with parallel or opposed spins."]}, "run_times": {"relaxation_and_ground_state": ["The learned potential PET-MAD, first guess at the structure, which DFT may not use (10 atoms): 15 s on 4 vCPUs (Intel Xeon).", "Our DFT code, r²SCAN single point, 9 runs (10 atoms): from 11 s (196 k-points, light settings) to 28 s (196 k-points, spin-polarised, light settings) on 4 vCPUs (AMD EPYC), summing to 2.8 min.", "Our DFT code, r²SCAN single point, 4 runs (20 atoms, spin-polarised, light settings): from 19 s (98 k-points) to 24 s (108 k-points) on 16 vCPUs (AMD EPYC), summing to 84 s.", "Our DFT code, r²SCAN relaxation, 2 runs (10 atoms): 16 s (100 k-points, 4 steps) and 42 s (196 k-points, 8 steps) on 4 vCPUs.", "Our DFT code, r²SCAN relaxation (10 atoms, 432 k-points, 5 steps): 16 s on 16 vCPUs (AMD EPYC).", "Our DFT code, r²SCAN single point with band energies (10 atoms, 256 k-points, bands at 115 k-points): 9 s on 16 vCPUs (AMD EPYC).", "Our DFT code, r²SCAN single point with density of states (10 atoms, 147 k-points, 1,176-point k-mesh for the density of states): 12 s on 16 vCPUs (AMD EPYC).", "Our DFT code, r²SCAN+SOC single point with density of states (10 atoms, 147 k-points, 1,176-point k-mesh for the density of states): 33 s on 16 vCPUs (AMD EPYC).", "Together these used 57 vCPU-minutes."]}}